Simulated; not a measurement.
{"formula": "Fe4As5O13", "space_group": "P-1", "property": "band gap and magnetic moments under pressure", "method": {"name": "r²SCAN+U (U = 2.5 eV on Fe), from cells of slightly less and more volume with the shape and atoms relaxed, at 0 K", "program": "dft", "known_error": "In our tests of r²SCAN on nine mostly stiff crystals without moments, the gap's dE/d ln V was on average 1.0 eV from the measured one and its dE/dP 7 meV per GPa, though a soft crystal's error per GPa can be many times that, and those tests say nothing of a magnet's slopes."}, "notes": ["The remaining notes are on the crystal's structure and ground state.", "In our tests on oxides, the gap in r²SCAN with a U missed measured ones by 0.5 eV on average, and was about as often too wide as too narrow.", "r²SCAN+U can choose the wrong magnetic order, or give one to a crystal that really has none."], "caution": "The crystal's structure or ground state is in some doubt; see the notes after the results.", "values": {"gap_slope_with_pressure_meV_per_GPa": -43.3, "gap_slope_with_log_volume_eV": 2.05, "least_direct_gap_slope_with_log_volume_eV": 2.0, "log_moment_slope_with_log_volume": 0.03, "hydrostatic_bulk_modulus_GPa": 47.3}, "structure": {"cell": {"a": 9.02, "b": 9.176, "c": 9.186, "alpha": 94.14, "beta": 115.94, "gamma": 112.76}, "sites": [["Fe", "1a", 0, 0, 0], ["Fe", "1b", 0, 0, 0.5], ["Fe", "2i", 0.2669, 0.2016, 0.3827], ["Fe", "2i", 0.3494, 0.3835, 0.8035], ["Fe", "2i", 0.4688, 0.218, 0.106], ["As", "2i", 0.1007, 0.7962, 0.3008], ["As", "2i", 0.1609, 0.8379, 0.8317], ["As", "2i", 0.2138, 0.4303, 0.0968], ["As", "2i", 0.2962, 0.5506, 0.5399], ["As", "2i", 0.4681, 0.0964, 0.7383], ["O", "2i", 0.0052, 0.1493, 0.3546], ["O", "2i", 0.0186, 0.3665, 0.8914], ["O", "2i", 0.0936, 0.2059, 0.6855], ["O", "2i", 0.1399, 0.9697, 0.2219], ["O", "2i", 0.1435, 0.2388, 0.1479], ["O", "2i", 0.2186, 0.0207, 0.9709], ["O", "2i", 0.2632, 0.0658, 0.5514], ["O", "2i", 0.2923, 0.5656, 0.7341], ["O", "2i", 0.3658, 0.9177, 0.8006], ["O", "2i", 0.3724, 0.4105, 0.0378], ["O", "2i", 0.376, 0.3964, 0.5818], ["O", "2i", 0.4739, 0.2441, 0.8761], ["O", "2i", 0.4908, 0.2651, 0.3709]], "relaxed_in": "r²SCAN+U (U = 2.5 eV on Fe)", "starting_structure": "a measured one from the Crystallography Open Database"}, "ground_state": {"method": "r²SCAN+U", "program": "dft", "energy_above_hull_meV_per_atom": 0, "band_gap_eV": 1.18, "magnetic_order": "ferrimagnetic", "kind_of_order_is_decided_in_this_method": false}, "notes_on_the_results": {"notes": ["With 2% less and more volume (steps of 0.02 in ln V), and the shape and atoms relaxed, in the same magnetic order, the pressure changes by +1.02 and −0.87 GPa, which is a bulk modulus of 47.3 GPa. Each 1% of volume changes a by 0.50%, b by 0.38% and c by 0.20%, and the angles too.", "The r²SCAN+U gap changes by −39 meV when squeezed and by +43 meV when stretched, so dE/d ln V is 2.05 eV and dE/dP is −43.3 meV per GPa.", "The least direct gap changes by −38 meV when squeezed and by +42 meV when stretched, so its dE/d ln V is 2.00 eV and its dE/dP is −42.4 meV per GPa.", "The integral of the spin density's size, which is 0.82 μB per atom, changes by −0.07% when squeezed and by +0.06% when stretched, so d ln m/d ln V is 0.03. The net moment doesn't change.", "The remaining notes are on the crystal's structure and ground state.", "The magnetic order is undecided, since the lowest states are too close to rank with confidence."]}, "run_times": {"this_property": ["r²SCAN+U relaxation in a fixed cell, 11 runs (44 atoms, 4×4×4 k-mesh, spin-polarised): from 1.8 min (2 steps) to 9.4 min (7 steps) on 16 vCPUs (AMD EPYC), summing to 52 min.", "r²SCAN+U single point with band energies, 3 runs (44 atoms, 4×4×4 k-mesh, bands at 52 k-points, spin-polarised): 2.0 to 2.1 min each on 16 vCPUs (AMD EPYC), summing to 6.2 min.", "Together these used 16 vCPU-hours."]}}